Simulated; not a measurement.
{"formula": "ZnAs2O4", "space_group": "P2_1/c", "property": "point defect", "of": {"defect": "Ge on As's site", "site": ["As", "4e", 0.0094, 0.7267, 0.0906]}, "method": {"name": "HSE06 supercell at one k-point, with the atoms held where r²SCAN+rVV10 left them after a search in PBEsol, and corrected for its size", "program": "VASP 6.6.1, with our DFT code for the band gap and the permittivities, and pydefect 0.10.1 for the correction", "known_error": "Twenty donors' levels were 0.13 eV from measured ones on average, but the eight deeper than 0.1 eV were 0.3 off and the worst 1.2."}, "notes": ["Only the nearest neighbours are listed, so longer bonds may be left out.", "The remaining notes are on the crystal's structure and ground state.", "The gap in r²SCAN+rVV10 is typically 20 to 30% too narrow, by our tests."], "caution": "Some of these results are doubtful; see the notes after them.", "values": {"host_band_gap_eV": 4.84, "stable_charges": [1, -1], "further_charges_may_be_stable": true, "transition_levels": [{"charges": "+1/-1", "above_valence_band_eV": 2.19, "below_conduction_band_eV": 2.65}]}, "structure": {"cell": {"a": 4.531, "b": 4.989, "c": 17.469, "beta": 91.07}, "sites": [["Zn", "4e", 0.2452, 0.0122, 0.2487], ["As", "4e", 0.0094, 0.7267, 0.0906], ["As", "4e", 0.4926, 0.7175, 0.9068], ["O", "4e", 0.0093, 0.2346, 0.8091], ["O", "4e", 0.1097, 0.6204, 0.9117], ["O", "4e", 0.3915, 0.6295, 0.0836], ["O", "4e", 0.496, 0.2372, 0.6936]], "relaxed_in": "r²SCAN+rVV10", "starting_structure": "a measured one from the Crystallography Open Database"}, "ground_state": {"method": "r²SCAN+rVV10", "program": "our DFT code", "energy_above_hull_meV_per_atom": 0, "magnetic_order": "none"}, "notes_on_the_results": {"notes": ["Charges from +1 to −1 were calculated, in a supercell of 112 atoms whose images lie 10.0 Å apart. There, at one mean-value k-point, away from Γ, VASP relaxed ten defect structures with PBEsol, and then, with r²SCAN+rVV10, the best at each charge that the defect held. A relaxation stops, often at its first step in the second functional, once it is predicted to gain under 4 meV more in the first or 8 meV in the second, and that gain is counted. One that runs out of steps may have up to 50 meV left. The size correction (after Kumagai and Oba) uses a static permittivity of 6.7 to 9.8 by axis. Of two sites it is on the one that is lowest at a charge of −1, by 0.02 eV in PBEsol. Its other charges were started only there, and on another site its levels may differ.", "VASP then ran HSE06 on three of the defect's structures and on the perfect cell, with the atoms held. Those are the states that were stable in r²SCAN or might become so, and the hybrid hasn't tested any other charge. The valence-band top is the perfect cell's highest level, moved by r²SCAN's step from its k-point to the true top, and the gap of 4.8 eV is HSE06's by our DFT code.", "As the Fermi level rises through the gap, the defect's charge goes from +1 to −1. (+1/−1) lies 2.19 eV above the valence-band top and 2.65 eV below the conduction-band bottom. It takes more than one electron at once, but there the charge 0 lies 0.06 eV higher, so near that a negative U isn't shown.", "Counting from the valence-band top, the study from r²SCAN+rVV10's energies, in the same gap, has (+1/0) at 2.03 eV; (0/−1) at 2.05 eV.", "At a charge of −1, it has 3 O at 1.86 to 1.94 Å, where As had 3 O at 1.77 to 1.81 Å. At a charge of +1, it has 4 O at 1.74 to 1.81 Å, where As had 3 O at 1.77 to 1.81 Å, and lies 1.4 Å off the site, and one As atom has moved 0.9 Å off its site.", "HSE06 often makes so wide a gap too narrow, by a few tenths of an eV or, in the widest, by over 2 eV, so levels may lie further from one edge or both than is given, and one just inside the true gap may be missed.", "The remaining notes are on the crystal's structure and ground state.", "An estimate puts this formula's other structure higher. It rests on a stored DFT result in our DFT code's r²SCAN+D4, shifted by a fit to the scale of our DFT code's r²SCAN+rVV10. Only the shift depends on a structure that a learned potential relaxed."]}, "run_times": {"this_property": ["Our DFT code, r²SCAN single point, 2 runs (28 atoms): 12 s (24 k-points) and 58 s (96 k-points) on 4 vCPUs (Intel Xeon).", "Our DFT code, r²SCAN single point with band energies, 4 runs (28 atoms): from 17 s (50 k-points, bands at 4 k-points) to 98 s (24 k-points, bands at 32 k-points) on 4 vCPUs, summing to 4.3 min.", "Our DFT code, HSE06 single point with band energies (28 atoms, 18 k-points, bands at 2 k-points): 3.2 min on 16 vCPUs (Intel Xeon Platinum 8124M).", "Our DFT code, r²SCAN DFPT Γ-point phonons, permittivity and Born charges with their ground state (28 atoms, 24 k-points, further k-points of its own for the field's response): 3.6 min on 4 vCPUs (AMD EPYC).", "pydefect, finite-size charge corrections, 11 runs: 3 to 4 s each on 4 vCPUs (AMD EPYC), summing to 39 s.", "Its runs, timed or not, include those on the perfect crystal, and the semilocal search for the defect's structures."]}}